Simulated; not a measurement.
{"material": "amorphous Ga₃₉Sn₃₄Zn₂₇ oxide", "family": "amorphous oxide semiconductors", "design": {"base": "Sn", "second": "Ga", "second_percent": 39, "third": "Zn", "third_percent": 27, "fourth": null, "fourth_percent": 0}, "nominal_atomic_percent": {"Ga": 15.38, "O": 60.55, "Sn": 13.41, "Zn": 10.65}, "method": "One cell of this glass, which learned potentials quenched from the melt and DFT then relaxed. One cell's values scatter about the glass's. Springs kept the hot anions from pairing. So fast a quench leaves more disorder than a real glass has, and the composition may really crystallise or unmix. VASP then calculated the cells in r²SCAN+rVV10 at one k-point, without spin. A learned potential proposes how the ions follow a strain or a field, and directions in which it slides are pinned. That can leave one cell's modulus a fifth too high. The moduli are Voigt's averages, an upper bound. Neighbours are counted within 1.32 times the cation's usual distance to its three nearest anions, and their means are over the cations. The mean bond length averages each kind of bond's median. The formation energy is from the elements' crystals and molecules, with no correction. The electrons' responses are plain r²SCAN's. The spectrum is of independent electrons on a finer mesh, with the empty bands raised by HSE06's shift. Tauc's line is fitted where α is 30,000 to 200,000 per cm, and no gap is given where it ends well below the cells' lowest transitions. The index is at 633 nm, from ε∞ in a finite field, with that spectrum's dispersion.", "check_against_measurements": {"summary": "Against measurements on dense films and bulk glasses of oxides and oxynitrides, this method's mean error, and its root-mean-square error in a change, were: density 1% low and 5% (45 cases); Young's modulus 18% low and 21% (29 cases); index 1% high and 3% (34 cases); dielectric constant κ 3% low and 37% (76 cases); Tauc gap 13% low and 23% (31 cases, and 1 with no value). Over amorphous materials of all sorts, they were 1% high and 2% for 50 bond lengths, and 1% high and 13% for 53 coordination numbers. No formation energy or thermal conductivity was compared.", "properties": {"density": {"bar": "met", "least_change_taken_as_resolved": "12%"}, "Young's modulus": {"bar": "missed, with an error in a change of 21% (23% among films), against a bar of 11% and 64% for predicting no change", "least_change_taken_as_resolved": "26%"}, "refractive index": {"bar": "missed, with an error in a change of 4.1% among films, against a bar of 3.5% and 19% for predicting no change", "least_change_taken_as_resolved": "7%"}, "dielectric constant κ": {"bar": "missed, with an error in a change of 37% (45% among films), against a bar of 15% and 90% for predicting no change", "least_change_taken_as_resolved": "57%"}, "mean bond length": {"bar": "missed, with an error in a change of 2.7% among films, against a bar of 2% and 22% for predicting no change", "least_change_taken_as_resolved": "4%"}, "mean coordination number": {"bar": "missed, with an error in a change of 13% (15% among films), against a bar of 10% and 69% for predicting no change", "least_change_taken_as_resolved": "17%"}}}, "atoms_in_the_cell": {"Ga": 16, "O": 63, "Sn": 14, "Zn": 11}, "density_g_per_cm3": 6.215, "youngs_modulus_gpa": 121.954, "mean_coordination": 5.171, "mean_bond_length_angstrom": 2.003, "formation_energy_ev_per_atom": -1.82, "bulk_modulus_gpa": 102.695, "shear_modulus_gpa": 46.83, "failures": [], "structure_from_the_learned_potential": {"cubic_cell_side_angstrom": 10.683, "positions_angstrom": {"Ga": [[7.341, 8.121, 6.318], [7.722, 3.688, 3.21], [1.712, 9.374, 3.799], [6.55, 10.288, 8.584], [9.295, 4.348, 0.181], [1.397, 2.502, 10.282], [4.857, 10.256, 2.974], [1.01, 5.926, 10.573], [3.576, 4.883, 9.797], [4.269, 0.214, 10.463], [2.563, 8.073, 9.112], [4.791, 6.718, 4.649], [1.617, 1.566, 5.365], [9.497, 0.121, 5.773], [9.027, 7.462, 10.108], [4.292, 2.736, 1.357]], "O": [[0.575, 2.576, 4.229], [6.671, 6.242, 7.624], [7.112, 7.323, 0.094], [1.849, 8.721, 7.411], [3.116, 3.357, 0.083], [9.886, 10.562, 3.98], [8.746, 2.71, 10.261], [10.02, 9.563, 7.105], [7.278, 3.625, 8.103], [7.17, 8.61, 8.097], [8.694, 7.57, 2.948], [4.655, 0.88, 1.534], [2.98, 2.726, 5.772], [1.928, 2.915, 8.453], [4.979, 5.975, 10.308], [8.609, 9.289, 10.32], [5.513, 10.488, 7.085], [6.476, 7.37, 4.884], [9.844, 4.093, 7.095], [9.986, 6.983, 8.479], [6.27, 2.135, 3.839], [0.554, 5.34, 3.497], [8.697, 2.213, 2.627], [2.468, 0.654, 10.525], [7.739, 9.768, 5.451], [0.754, 2.725, 1.4], [5.418, 2.473, 6.33], [4.812, 0.025, 4.733], [2.378, 5.69, 1.115], [3.68, 7.899, 5.509], [3.517, 9.061, 2.968], [2.236, 6.18, 9.188], [1.019, 5.873, 6.425], [1.6, 0.202, 2.634], [5.585, 9.614, 10.055], [8.873, 6.966, 6.153], [8.431, 4.534, 4.66], [6.687, 9.949, 2.59], [3.474, 3.211, 2.926], [0.947, 9.164, 9.67], [4.326, 4.142, 8.295], [0.086, 1.178, 9.368], [8.296, 1.561, 5.845], [2.192, 10.474, 5.245], [7.843, 0.921, 8.574], [6.058, 4.604, 3.075], [10.197, 0.085, 1.178], [4.854, 5.05, 5.524], [0.314, 4.296, 10.051], [8.213, 4.816, 1.644], [4.22, 8.149, 8.244], [3.343, 6.18, 3.583], [5.854, 3.548, 0.609], [0.266, 1.195, 6.612], [10.268, 6.756, 0.613], [2.949, 0.389, 7.721], [0.729, 8.055, 4.758], [5.012, 1.545, 9.254], [3.116, 8.598, 0.234], [8.379, 5.51, 9.747], [7.17, 0.894, 0.357], [1.285, 8.254, 2.178], [5.318, 7.148, 2.088]], "Sn": [[9.066, 0.59, 10.29], [3.715, 9.598, 6.423], [0.932, 10.549, 8.069], [8.602, 5.529, 7.772], [4.687, 3.386, 4.497], [3.313, 7.336, 1.897], [6.77, 2.538, 9.766], [5.837, 7.411, 9.133], [10.569, 1.403, 2.712], [1.408, 9.863, 0.842], [6.448, 0.846, 5.556], [3.737, 2.318, 7.683], [6.334, 5.63, 1.267], [0.123, 7.701, 6.687]], "Zn": [[8.379, 9.298, 3.571], [10.328, 4.264, 4.908], [7.109, 1.174, 2.241], [5.799, 4.546, 7.123], [6.981, 9.156, 0.844], [10.474, 6.973, 2.636], [1.039, 4.466, 7.757], [8.052, 6.351, 4.243], [1.727, 4.166, 2.457], [8.802, 2.486, 7.431], [1.848, 6.354, 4.738]]}}, "structure_relaxed_by_dft": {"cubic_cell_side_angstrom": 10.637, "positions_angstrom": {"Ga": [[7.296, 8.069, 6.323], [7.67, 3.661, 3.237], [1.643, 9.355, 3.777], [6.518, 10.272, 8.562], [9.284, 4.35, 0.218], [1.375, 2.494, 10.219], [4.817, 10.2, 2.962], [1.0, 5.916, 10.47], [3.564, 4.871, 9.792], [4.237, 0.159, 10.42], [2.56, 8.037, 9.049], [4.79, 6.677, 4.523], [1.602, 1.574, 5.343], [9.45, 0.106, 5.744], [8.989, 7.425, 10.066], [4.268, 2.71, 1.353]], "O": [[0.558, 2.587, 4.213], [6.638, 6.244, 7.598], [7.092, 7.293, 0.138], [1.84, 8.674, 7.356], [3.087, 3.322, 0.086], [9.899, 10.487, 3.959], [8.709, 2.715, 10.233], [9.972, 9.514, 7.093], [7.284, 3.624, 8.018], [7.184, 8.589, 8.1], [8.639, 7.542, 2.905], [4.636, 0.857, 1.524], [2.973, 2.725, 5.751], [1.942, 2.886, 8.392], [4.946, 5.998, 10.308], [8.6, 9.253, 10.286], [5.503, 10.407, 7.041], [6.458, 7.339, 4.863], [9.837, 4.067, 7.05], [9.974, 6.92, 8.463], [6.216, 2.129, 3.817], [0.538, 5.318, 3.492], [8.632, 2.179, 2.635], [2.444, 0.66, 10.469], [7.714, 9.719, 5.433], [0.676, 2.766, 1.372], [5.404, 2.458, 6.319], [4.775, 0.023, 4.719], [2.391, 5.671, 1.044], [3.657, 7.841, 5.427], [3.462, 9.022, 2.946], [2.246, 6.15, 9.095], [1.03, 5.843, 6.395], [1.606, 0.246, 2.61], [5.58, 9.53, 10.029], [8.836, 6.92, 6.142], [8.374, 4.514, 4.688], [6.657, 9.911, 2.597], [3.43, 3.172, 2.916], [0.933, 9.107, 9.626], [4.392, 4.081, 8.341], [0.088, 1.179, 9.325], [8.266, 1.568, 5.778], [2.161, 10.43, 5.233], [7.84, 0.933, 8.509], [5.994, 4.591, 3.077], [10.142, 0.1, 1.175], [4.79, 5.046, 5.501], [0.324, 4.277, 9.936], [8.176, 4.793, 1.679], [4.216, 8.126, 8.175], [3.297, 6.1, 3.512], [5.817, 3.554, 0.595], [0.243, 1.206, 6.598], [10.196, 6.651, 0.629], [2.952, 0.363, 7.699], [0.695, 8.007, 4.723], [5.029, 1.482, 9.2], [3.138, 8.599, 0.211], [8.316, 5.474, 9.716], [7.117, 0.895, 0.327], [1.25, 8.224, 2.129], [5.29, 7.123, 2.171]], "Sn": [[9.019, 0.607, 10.242], [3.706, 9.53, 6.373], [0.935, 10.504, 8.029], [8.558, 5.465, 7.744], [4.64, 3.374, 4.484], [3.286, 7.312, 1.867], [6.742, 2.572, 9.697], [5.82, 7.412, 9.117], [10.511, 1.422, 2.701], [1.385, 9.84, 0.833], [6.425, 0.84, 5.531], [3.745, 2.294, 7.66], [6.317, 5.628, 1.289], [0.115, 7.656, 6.66]], "Zn": [[8.342, 9.259, 3.561], [10.292, 4.27, 4.943], [7.028, 1.185, 2.206], [5.764, 4.561, 7.079], [6.996, 9.124, 0.873], [10.423, 6.932, 2.647], [1.051, 4.462, 7.754], [8.039, 6.329, 4.231], [1.713, 4.162, 2.452], [8.841, 2.436, 7.383], [1.882, 6.334, 4.741]]}}, "run_times": ["melt and quench on the learned potential PET-MAD-S 1.6, 6 runs (101 to 104 atoms): 1,936 to 3,060 s each on 16 vCPUs (AMD EPYC, Intel Xeon).", "r²SCAN+rVV10 relaxation in VASP, 6 runs (101 to 104 atoms): 657 to 2,482 s each on 16 vCPUs (AMD EPYC, Intel Xeon).", "r²SCAN response to a field in VASP, 4 runs (101 to 104 atoms): 1,332 to 3,284 s each on 16 vCPUs (AMD EPYC, Intel Xeon).", "r²SCAN+rVV10 force constants in VASP, 4 runs (101 to 104 atoms): 1,653 to 2,016 s each on 16 vCPUs (AMD EPYC, Intel Xeon).", "r²SCAN+rVV10 elastic constants in VASP, 6 runs (101 to 104 atoms): 3,084 to 6,869 s each on 16 vCPUs (AMD EPYC).", "HSE06 levels in VASP, 4 runs (101 to 104 atoms): 258 to 578 s each on 16 vCPUs (AMD EPYC, Intel Xeon).", "r²SCAN optical spectrum in VASP, 4 runs (101 to 104 atoms): 1,274 to 1,509 s each on 16 vCPUs (AMD EPYC, Intel Xeon)."]}